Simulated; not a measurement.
{"material": "HfRu on c-BN(001)", "family": "contacts to nitride semiconductors", "design": {"semiconductor": "c-BN", "face": "(001)", "contact": "HfRu"}, "name": "HfRu on c-BN(001)", "semiconductor": "c-BN", "semiconductor_face": "(001)", "contact": "HfRu", "contact_structure": "relaxed from COD 1538250", "contact_space_group": "Pm-3m", "spin": "none, so any magnetic order is left out", "terminating_element": null, "segregated_element": null, "method": "Periodic cells of alternating semiconductor and contact, each with two interfaces and its own orientation of the contact, which takes the strain. The learned potential PET-MAD chose each cell's endings and arrangement. Our DFT code then relaxed all but the semiconductor's middle in r²SCAN (PAW, 480 eV). A barrier joins r²SCAN's Fermi level to the bulk's HSE06 band edges through the electrostatic potential in that middle, with spin–orbit coupling in the valence edge. It and the interface energy are means of the cell's two interfaces. The interface energy is against the bulk semiconductor and the strained contact, whose strain energy is the learned potential's, at the chemical potentials given, and against the pure element for any added atoms. A relaxation has settled once its forces are under 0.12 eV/Å and the next step promises under 0.03 eV, or once they are under 0.35 eV/Å and two steps have gained under 0.03 eV.", "check_against_measurements": {"summary": "This method failed its comparison with measurements on such contacts. Against published electron barriers of 13 contacts on GaN and AlN, it was 1.16 eV off (root mean square), though studies of n-type and p-type layers differ by more than that among themselves. Within one study, the difference between two contacts was 1.00 eV off, which is worse than the 0.42 eV of predicting none. AlGaN₂, BN, most compounds and interface energies are unchecked. That comparison came before the search was made to favour stoichiometric faces, and a rerun of most of its cases was still worse than predicting none. The calculated gaps of GaN and AlN are 3.15 and 5.61 eV, against a measured 3.43 (Liu et al., MRS Proceedings) and 6.02 (Physical Review B 82, 075208, 2010). So these values are this method's, and aren't known to be a real contact's.", "properties": {}}, "notes": ["with one cell, the barrier is that of the arrangement found, and another search could give a different one", "every interface is clean and at 0 K; the search lets the outer 3 to 4 Å of each crystal mix, which for a reactive metal can take up most or all of the contact, as that may be only 11 Å thick", "the search is short and can miss the lowest arrangement, and the barriers have no image lowering or band bending", "the k-mesh is shifted to leave out the zone's centre, so states at a band's very edge aren't sampled; a negative barrier means that the Fermi level lies in the band, and its size is rough", "VASP supplied the band edges' small steps from the k-mesh to the true extrema, and the spin–orbit shift"], "caution": "Some of these results are doubtful; see the notes after them.", "electron_barrier_eV": 3.37, "hole_barrier_eV": 2.42, "hse06_band_gap_eV": 5.78, "interface_energy_J_per_m2": 2.88, "values_are": "means over the cells", "cells_without_a_result": 0, "barrier_standard_error_eV": 0.27, "barrier_standard_error_is": "from the 0.27 eV by which such a contact's cells usually scatter", "chemical_potentials_against_the_elements_eV": {"B": -1.32, "N": -1.32, "Hf": -0.86, "Ru": -0.86}, "cells": [{"contact_face": "(100)", "contact_strains_percent": [0.0, 0.0], "area_angstrom2": 52.2, "formula": "B80Hf25N86Ru20", "electron_barrier_eV": 3.37, "hole_barrier_eV": 2.42, "interface_energy_J_per_m2": 2.88, "rough_electron_barriers_at_the_semiconductors_upper_and_lower_faces_from_the_field_in_its_middle_eV": [3.54, 3.2], "k_mesh": [4, 4, 1], "largest_force_eV_per_angstrom": 0.234, "relaxation_settled": true, "thickest_mixed_layer_angstrom": 0.0, "contact_atoms": 45, "contact_atoms_over_3.6_angstrom_from_the_semiconductors": 28, "structure_from_the_learned_potential": {"lattice_angstrom": [[5.11, 5.11, 0.0], [-5.11, 5.11, 0.0], [2.567, -0.743, 34.517]], "species": ["Hf", "Hf", "Hf", "Hf", "Hf", "Ru", "Ru", "Ru", "Ru", "Ru", "Hf", "Hf", "Hf", "Hf", "Hf", "N", "N", "N", "N", "N", "N", "N", "B", "B", "B", "B", "B", "B", "B", "B", "N", "N", "N", "N", "N", "N", "N", "N", "B", "B", "B", "B", "B", "B", "B", "B", "N", "N", "N", "N", "N", "N", "N", "N", "B", "B", "B", "B", "B", "B", "B", "B", "N", "N", "N", "N", "N", "N", "N", "N", "B", "B", "B", "B", "B", "B", "B", "B", "N", "N", "N", "N", "N", "N", "N", "N", "B", "B", "B", "B", "B", "B", "B", "B", "N", "N", "N", "N", "N", "N", "N", "N", "B", "B", "B", "B", "B", "B", "B", "B", "N", "N", "N", "N", "N", "N", "N", "N", "B", "B", "B", "B", "B", "B", "B", "B", "N", "N", "N", "N", "N", "N", "N", "N", "B", "B", "B", "B", "B", "B", "B", "B", "N", "N", "N", "N", "N", "N", "N", "N", "B", "B", "B", "B", "B", "B", "B", "B", "N", "N", "N", "N", "N", "N", "N", "N", "B", "B", "B", "B", "B", "B", "B", "B", "N", "N", "N", "N", "N", "N", "N", "Hf", "Hf", "Hf", "Hf", "Hf", "Ru", "Ru", "Ru", "Ru", "Ru", "Hf", "Hf", "Hf", "Hf", "Hf", "Ru", "Ru", "Ru", "Ru", "Ru", "Hf", "Hf", "Hf", "Hf", "Hf", "Ru", "Ru", "Ru", "Ru", "Ru"], "cartesian_positions_angstrom": [[2.285, 5.096, -13.053], [-0.777, 6.12, -13.026], [1.261, 2.028, -13.011], [-1.806, 3.067, -12.99], [0.24, 9.178, -12.966], [0.22, 4.085, -11.491], [-0.734, 1.018, -11.468], [1.267, 7.127, -11.446], [-1.836, 8.174, -11.433], [-2.794, 5.103, -11.427], [2.351, 5.121, -9.809], [-0.736, 6.121, -9.76], [1.137, 1.87, -9.73], [-1.802, 3.217, -9.614], [0.126, 9.086, -9.465], [-0.297, 2.532, -8.431], [1.407, 7.775, -8.164], [3.788, 5.104, -8.162], [-3.9, 5.338, -8.158], [-1.354, 4.934, -8.159], [-1.16, 7.619, -8.146], [1.233, 5.002, -8.118], [-2.599, 5.131, -7.345], [2.536, 5.092, -7.304], [-0.03, 5.007, -7.316], [-0.043, 0.095, -7.281], [0.069, 7.654, -7.233], [-2.186, 7.667, -7.114], [-0.076, 2.56, -7.081], [2.278, 7.69, -7.048], [2.567, 3.812, -6.358], [-2.542, 6.406, -6.369], [2.555, 6.394, -6.343], [0.016, 6.362, -6.343], [-2.58, 3.852, -6.314], [0.012, 8.959, -6.321], [-0.007, 3.815, -6.294], [-0.022, 1.3, -6.294], [1.29, 3.816, -5.41], [-1.249, 8.952, -5.409], [-1.246, 6.38, -5.415], [1.286, 1.289, -5.415], [1.262, 6.373, -5.413], [-1.302, 3.843, -5.393], [1.259, 8.958, -5.389], [3.81, 6.4, -5.394], [1.28, 5.104, -4.524], [-1.274, 7.669, -4.514], [-3.827, 5.125, -4.512], [-1.277, 5.117, -4.511], [3.826, 5.116, -4.517], [1.286, 2.552, -4.516], [1.268, 7.659, -4.5], [-1.292, 2.559, -4.502], [5.11, 5.115, -3.606], [0.003, 2.553, -3.604], [-2.56, 2.556, -3.596], [-2.552, 5.112, -3.605], [2.557, 2.552, -3.604], [2.55, 5.111, -3.609], [0.002, 5.112, -3.607], [-0.002, 7.66, -3.601], [0.0, 1.278, -2.71], [0.0, 3.832, -2.71], [-2.555, 3.832, -2.71], [-2.555, 6.387, -2.71], [2.555, 3.832, -2.71], [2.555, 6.387, -2.71], [0.0, 6.387, -2.71], [0.0, 8.942, -2.71], [-3.832, 3.832, -1.807], [1.278, 1.278, -1.807], [3.832, 6.387, -1.807], [-1.278, 3.832, -1.807], [-1.278, 6.387, -1.807], [3.832, 3.832, -1.807], [1.278, 3.832, -1.807], [1.278, 6.387, -1.807], [-3.832, 5.11, -0.903], [1.278, 2.555, -0.903], [-1.278, 2.555, -0.903], [-1.278, 5.11, -0.903], [-1.278, 7.665, -0.903], [3.832, 5.11, -0.903], [1.278, 5.11, -0.903], [1.278, 7.665, -0.903], [-2.555, 2.555, 0.0], [-2.555, 5.11, 0.0], [5.11, 5.11, 0.0], [0.0, 2.555, 0.0], [0.0, 5.11, 0.0], [0.0, 7.665, 0.0], [2.555, 2.555, 0.0], [2.555, 5.11, 0.0], [-2.555, 3.832, 0.903], [-2.555, 6.387, 0.903], [0.0, 1.278, 0.903], [0.0, 3.832, 0.903], [0.0, 6.387, 0.903], [0.0, 8.942, 0.903], [2.555, 3.832, 0.903], [2.555, 6.387, 0.903], [3.832, 6.387, 1.807], [-1.278, 3.832, 1.807], [-3.832, 3.832, 1.807], [1.278, 1.278, 1.807], [1.278, 3.832, 1.807], [1.278, 6.387, 1.807], [-1.278, 6.387, 1.807], [3.832, 3.832, 1.807], [-1.278, 2.555, 2.71], [-1.278, 5.11, 2.71], [-3.832, 5.11, 2.71], [1.278, 2.555, 2.71], [1.278, 5.11, 2.71], [1.278, 7.665, 2.71], [-1.278, 7.665, 2.71], [3.832, 5.11, 2.71], [5.112, 5.108, 3.6], [0.003, 2.561, 3.604], [2.555, 7.665, 3.604], [-2.555, 5.108, 3.599], [2.554, 2.558, 3.607], [2.557, 5.112, 3.601], [-0.001, 5.109, 3.604], [0.001, 7.661, 3.6], [0.001, 6.386, 4.505], [-0.005, 3.835, 4.509], [-2.55, 6.385, 4.508], [2.553, 6.385, 4.499], [2.555, 3.84, 4.507], [-2.556, 3.833, 4.506], [-0.001, 1.279, 4.499], [0.0, 8.94, 4.502], [-1.271, 6.389, 5.401], [-1.281, 3.838, 5.4], [1.276, 1.281, 5.4], [1.276, 3.835, 5.404], [3.836, 3.834, 5.398], [3.829, 6.39, 5.394], [1.277, 8.949, 5.402], [1.281, 6.382, 5.402], [-1.276, 7.666, 6.299], [-1.279, 5.114, 6.301], [1.279, 7.662, 6.3], [-1.286, 2.553, 6.304], [-3.833, 5.12, 6.304], [1.282, 5.103, 6.32], [1.271, 2.559, 6.309], [3.837, 5.116, 6.306], [-0.017, 5.082, 7.193], [-0.001, 7.666, 7.19], [-2.552, 5.112, 7.194], [2.552, 7.658, 7.204], [2.57, 2.583, 7.192], [0.004, 0.008, 7.205], [2.578, 5.093, 7.213], [-0.022, 2.572, 7.203], [-2.557, 3.827, 8.097], [0.005, 8.947, 8.099], [-2.554, 6.388, 8.114], [-0.002, 6.39, 8.112], [-0.019, 3.83, 8.121], [2.579, 3.834, 8.127], [2.551, 6.405, 8.142], [0.003, 1.264, 8.143], [1.266, 6.102, 8.837], [1.289, 1.56, 8.84], [-3.83, 3.835, 8.886], [1.279, 3.83, 9.045], [-1.289, 3.841, 9.11], [-1.26, 8.935, 9.113], [-1.278, 6.387, 9.116], [-1.279, 1.282, 9.182], [1.235, 5.127, 9.849], [1.318, 2.534, 9.852], [-1.152, 7.67, 9.97], [-1.399, 5.103, 9.971], [-1.304, 2.559, 9.993], [3.858, 5.111, 9.99], [-3.832, 3.838, 10.247], [-2.285, 3.512, 11.525], [-0.269, 9.264, 11.525], [-1.274, 6.387, 11.603], [2.002, 5.371, 11.687], [0.559, 2.301, 11.692], [0.785, 7.361, 13.337], [-3.335, 5.418, 13.338], [-0.23, 4.339, 13.357], [2.786, 3.331, 13.358], [-1.276, 1.28, 13.42], [-2.302, 3.338, 14.914], [-0.248, 9.446, 14.909], [-1.276, 6.392, 14.935], [1.795, 5.376, 14.942], [0.764, 2.299, 14.946], [2.812, 3.322, 16.598], [-3.322, 5.369, 16.598], [0.768, 7.418, 16.597], [-0.258, 4.353, 16.601], [-1.278, 1.284, 16.613], [0.764, 2.307, 18.222], [-0.256, 9.461, 18.201], [-1.279, 6.394, 18.214], [-2.3, 3.33, 18.222], [1.786, 5.374, 18.212], [2.81, 3.33, 19.817], [-3.326, 5.374, 19.823], [0.767, 7.418, 19.823], [-0.262, 4.351, 19.829], [-1.278, 1.288, 19.824]]}, "structure_relaxed_in_r2scan": {"lattice_angstrom": [[5.11, 5.11, 0.0], [-5.11, 5.11, 0.0], [2.567, -0.773, 34.466]], "species": ["Hf", "Hf", "Hf", "Hf", "Hf", "Ru", "Ru", "Ru", "Ru", "Ru", "Hf", "Hf", "Hf", "Hf", "Hf", "N", "N", "N", "N", "N", "N", "N", "B", "B", "B", "B", "B", "B", "B", "B", "N", "N", "N", "N", "N", "N", "N", "N", "B", "B", "B", "B", "B", "B", "B", "B", "N", "N", "N", "N", "N", "N", "N", "N", "B", "B", "B", "B", "B", "B", "B", "B", "N", "N", "N", "N", "N", "N", "N", "N", "B", "B", "B", "B", "B", "B", "B", "B", "N", "N", "N", "N", "N", "N", "N", "N", "B", "B", "B", "B", "B", "B", "B", "B", "N", "N", "N", "N", "N", "N", "N", "N", "B", "B", "B", "B", "B", "B", "B", "B", "N", "N", "N", "N", "N", "N", "N", "N", "B", "B", "B", "B", "B", "B", "B", "B", "N", "N", "N", "N", "N", "N", "N", "N", "B", "B", "B", "B", "B", "B", "B", "B", "N", "N", "N", "N", "N", "N", "N", "N", "B", "B", "B", "B", "B", "B", "B", "B", "N", "N", "N", "N", "N", "N", "N", "N", "B", "B", "B", "B", "B", "B", "B", "B", "N", "N", "N", "N", "N", "N", "N", "Hf", "Hf", "Hf", "Hf", "Hf", "Ru", "Ru", "Ru", "Ru", "Ru", "Hf", "Hf", "Hf", "Hf", "Hf", "Ru", "Ru", "Ru", "Ru", "Ru", "Hf", "Hf", "Hf", "Hf", "Hf", "Ru", "Ru", "Ru", "Ru", "Ru"], "cartesian_positions_angstrom": [[2.279, 5.119, -13.045], [-0.783, 6.143, -13.03], [1.263, 2.046, -13.024], [-1.804, 3.08, -12.993], [0.238, 9.195, -12.951], [0.217, 4.108, -11.49], [-0.727, 1.05, -11.486], [1.272, 7.146, -11.452], [-1.844, 8.206, -11.459], [-2.775, 5.129, -11.463], [2.335, 5.148, -9.805], [-0.769, 6.137, -9.78], [1.108, 1.864, -9.747], [-1.78, 3.274, -9.615], [0.088, 9.082, -9.41], [-0.295, 2.538, -8.44], [1.389, 7.746, -8.174], [3.783, 5.139, -8.173], [-3.899, 5.328, -8.165], [-1.335, 4.941, -8.156], [-1.183, 7.62, -8.15], [1.234, 4.997, -8.128], [-2.593, 5.132, -7.358], [2.527, 5.088, -7.307], [-0.027, 5.011, -7.316], [-0.043, 0.109, -7.28], [0.048, 7.626, -7.23], [-2.202, 7.666, -7.115], [-0.078, 2.561, -7.09], [2.288, 7.685, -7.068], [2.57, 3.807, -6.346], [-2.541, 6.407, -6.36], [2.549, 6.399, -6.332], [0.022, 6.353, -6.326], [-2.576, 3.841, -6.315], [0.005, 8.961, -6.321], [-0.009, 3.81, -6.291], [-0.023, 1.303, -6.289], [1.287, 3.812, -5.418], [-1.25, 8.948, -5.415], [-1.243, 6.375, -5.428], [1.288, 1.292, -5.426], [1.261, 6.361, -5.413], [-1.298, 3.837, -5.405], [1.251, 8.963, -5.41], [3.81, 6.402, -5.4], [1.284, 5.096, -4.517], [-1.269, 7.66, -4.517], [-3.827, 5.124, -4.519], [-1.28, 5.113, -4.517], [3.83, 5.115, -4.516], [1.284, 2.55, -4.51], [1.268, 7.663, -4.511], [-1.292, 2.561, -4.5], [5.114, 5.116, -3.611], [-0.004, 2.555, -3.607], [-2.564, 2.556, -3.607], [-2.556, 5.114, -3.611], [2.564, 2.554, -3.612], [2.553, 5.106, -3.611], [0.002, 5.107, -3.613], [-0.001, 7.663, -3.611], [0.0, 1.278, -2.71], [0.0, 3.832, -2.71], [-2.555, 3.832, -2.71], [-2.555, 6.387, -2.71], [2.555, 3.832, -2.71], [2.555, 6.387, -2.71], [0.0, 6.387, -2.71], [0.0, 8.942, -2.71], [-3.832, 3.832, -1.807], [1.278, 1.278, -1.807], [3.832, 6.387, -1.807], [-1.278, 3.832, -1.807], [-1.278, 6.387, -1.807], [3.832, 3.832, -1.807], [1.278, 3.832, -1.807], [1.278, 6.387, -1.807], [-3.832, 5.11, -0.903], [1.278, 2.555, -0.903], [-1.278, 2.555, -0.903], [-1.278, 5.11, -0.903], [-1.278, 7.665, -0.903], [3.832, 5.11, -0.903], [1.278, 5.11, -0.903], [1.278, 7.665, -0.903], [-2.555, 2.555, 0.0], [-2.555, 5.11, 0.0], [5.11, 5.11, 0.0], [0.0, 2.555, 0.0], [0.0, 5.11, 0.0], [0.0, 7.665, 0.0], [2.555, 2.555, 0.0], [2.555, 5.11, 0.0], [-2.555, 3.832, 0.903], [-2.555, 6.387, 0.903], [0.0, 1.278, 0.903], [0.0, 3.832, 0.903], [0.0, 6.387, 0.903], [0.0, 8.942, 0.903], [2.555, 3.832, 0.903], [2.555, 6.387, 0.903], [3.832, 6.387, 1.807], [-1.278, 3.832, 1.807], [-3.832, 3.832, 1.807], [1.278, 1.278, 1.807], [1.278, 3.832, 1.807], [1.278, 6.387, 1.807], [-1.278, 6.387, 1.807], [3.832, 3.832, 1.807], [-1.278, 2.555, 2.71], [-1.278, 5.11, 2.71], [-3.832, 5.11, 2.71], [1.278, 2.555, 2.71], [1.278, 5.11, 2.71], [1.278, 7.665, 2.71], [-1.278, 7.665, 2.71], [3.832, 5.11, 2.71], [5.11, 5.112, 3.614], [-0.0, 2.556, 3.614], [2.555, 7.666, 3.614], [-2.555, 5.111, 3.615], [2.555, 2.556, 3.614], [2.555, 5.107, 3.614], [-0.0, 5.108, 3.614], [0.001, 7.665, 3.615], [0.002, 6.384, 4.512], [0.0, 3.832, 4.515], [-2.552, 6.39, 4.514], [2.553, 6.386, 4.509], [2.556, 3.831, 4.515], [-2.557, 3.832, 4.514], [-0.006, 1.28, 4.514], [-0.0, 8.944, 4.513], [-1.274, 6.386, 5.413], [-1.28, 3.831, 5.415], [1.276, 1.278, 5.414], [1.278, 3.832, 5.419], [3.834, 3.834, 5.416], [3.827, 6.388, 5.418], [1.277, 8.942, 5.415], [1.279, 6.385, 5.418], [-1.276, 7.663, 6.314], [-1.278, 5.11, 6.316], [1.273, 7.661, 6.316], [-1.276, 2.551, 6.321], [-3.835, 5.114, 6.315], [1.281, 5.104, 6.322], [1.274, 2.558, 6.319], [3.833, 5.114, 6.321], [-0.013, 5.081, 7.22], [-0.004, 7.663, 7.214], [-2.554, 5.114, 7.21], [2.555, 7.663, 7.216], [2.566, 2.58, 7.217], [-0.002, 0.005, 7.222], [2.573, 5.088, 7.233], [-0.017, 2.576, 7.231], [-2.56, 3.832, 8.102], [0.001, 8.945, 8.105], [-2.552, 6.387, 8.12], [-0.005, 6.388, 8.121], [-0.02, 3.831, 8.141], [2.574, 3.83, 8.138], [2.55, 6.407, 8.142], [0.001, 1.263, 8.146], [1.267, 6.127, 8.85], [1.288, 1.54, 8.85], [-3.834, 3.834, 8.89], [1.278, 3.833, 9.077], [-1.3, 3.837, 9.117], [-1.259, 8.939, 9.117], [-1.279, 6.388, 9.121], [-1.28, 1.279, 9.185], [1.243, 5.156, 9.865], [1.31, 2.511, 9.866], [-1.148, 7.672, 9.977], [-1.408, 5.104, 9.979], [-1.316, 2.552, 10.004], [3.867, 5.114, 10.003], [-3.834, 3.837, 10.251], [-2.288, 3.511, 11.534], [-0.274, 9.263, 11.533], [-1.278, 6.39, 11.586], [2.017, 5.369, 11.695], [0.54, 2.302, 11.699], [0.792, 7.368, 13.363], [-3.347, 5.411, 13.362], [-0.229, 4.34, 13.386], [2.78, 3.328, 13.385], [-1.279, 1.28, 13.444], [-2.306, 3.337, 14.914], [-0.252, 9.44, 14.904], [-1.278, 6.389, 14.909], [1.791, 5.369, 14.944], [0.762, 2.295, 14.947], [2.813, 3.316, 16.591], [-3.322, 5.365, 16.591], [0.768, 7.413, 16.591], [-0.259, 4.349, 16.592], [-1.279, 1.28, 16.608], [0.764, 2.301, 18.202], [-0.254, 9.455, 18.176], [-1.278, 6.389, 18.182], [-2.299, 3.324, 18.204], [1.788, 5.367, 18.192], [2.816, 3.325, 19.779], [-3.328, 5.36, 19.787], [0.77, 7.411, 19.79], [-0.266, 4.34, 19.789], [-1.278, 1.284, 19.797]]}}], "notes_on_the_results": {"known_limit": "This design's search didn't favour stoichiometric faces.", "notes": ["in cell 1 the two interfaces together hold much more N than the semiconductor's formula gives, as the search could add and remove atoms; a real contact with less N to draw on could have another barrier", "the chemical potentials given are in the middle of the range that the two crystals allow; the search could add or remove atoms at those, as if from a reservoir, and the interface energy includes what that gained; had the two crystals been their only source, with pure elements left over, the same cells would give about 4.8 J/m², or less if those elements reacted in turn"]}, "run_times": ["structure search with the learned potential PET-MAD (211 atoms): 1,467 s on 16 vCPUs (AMD EPYC).", "r²SCAN relaxation in our DFT code (211 atoms): 526 s on 16 vCPUs (AMD EPYC).", "r²SCAN single point in our DFT code (211 atoms): 878 s on 16 vCPUs (AMD EPYC)."]}